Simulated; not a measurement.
{"formula": "SrSmCuSe2S", "space_group": "Cmcm", "property": "refractive index and optical absorption", "method": {"name": "r²SCAN by independent particles, moved to HSE06's gap, without excitons, local fields, phonons or spin–orbit coupling", "program": "our DFT code", "known_error": "We have no test with 4f electrons held in the core, and in our tests on 54 other crystals with direct gaps over 1.2 eV, it missed the refractive index measured below the gap by 3% on average."}, "notes": ["The 4f electrons of Sm are held in the core, so every transition from or to them is missing, and the real crystal can absorb light below these onsets.", "The onsets share the error of HSE06's gap. In our tests on 80 compounds of Cu or Ag, HSE06 missed the measured gap by 0.35 eV on average, and was usually too narrow.", "Coordinates of k are in the reciprocal axes of the conventional cell.", "The remaining notes are on the crystal's structure and ground state.", "Sm is calculated as trivalent, with its 4f electrons held in the core, so their moment and levels are left out. Its PAW file is pslibrary's, regenerated with an added f projector that was set by agreement with VASP.", "Sm's empty 4f level may really lie below the conduction band, and narrow the gap.", "r²SCAN puts Cu's and Ag's filled d levels too high, so such a compound's gap is typically 0.6 to 1.1 eV too narrow, and can close."], "structure": {"cell": {"a": 4.078, "b": 13.425, "c": 10.512}, "sites": [["Sr", "4c", 0, 0.2615, 0.25], ["Sm", "4a", 0, 0, 0], ["Cu", "4c", 0, 0.5254, 0.25], ["Se", "8f", 0, 0.3568, 0.5707], ["S", "4c", 0, 0.9282, 0.25]], "relaxed_in": "r²SCAN", "starting_structure": "a calculated one from the Open Quantum Materials Database"}, "values": {"refractive_index_at_long_wavelengths": 2.55, "electronic_permittivity": 6.49, "refractive_index_at_589_nm": 2.76, "refractive_index_at_589_nm_by_polarisation": {"along a": 2.8, "along b": 2.72, "along c": 2.75}, "birefringence_at_long_wavelengths": 0.072, "birefringence_at_589_nm": 0.079, "abbe_number": null, "onset_of_direct_absorption_at_1_per_μm_eV": 2.54, "onset_above_band_gap_eV": 0.71, "onset_of_direct_absorption_at_10_per_μm_eV": 3.48, "direct_absorption_at_589_nm_per_μm": 0, "efficiency_of_an_ideal_solar_cell_0.5_μm_thick_by_direct_absorption_percent": 9.2}, "ground_state": {"method": "r²SCAN", "program": "our DFT code", "energy_above_hull_meV_per_atom": 0, "magnetic_order_without_4f_moments": "none"}, "notes_on_the_results": {"notes": ["Every transition is moved up by 0.63 eV, which makes the least direct gap 2.21 eV, as in HSE06. The band gap in HSE06 is 1.83 eV, and without phonons nothing is absorbed between the two.", "The transition across r²SCAN's least direct gap, at the zone-boundary point k = (0, 1, 0), is forbidden or nearly so: its Kane energy 2|p|²/m is under 0.01 eV. The first transition at that point whose mean Kane energy is 1 eV or more lies 1.40 eV higher.", "Direct absorption that is under 1 per μm, but can still matter in a thick piece, begins at the least direct gap of 2.21 eV.", "Some polarisation reaches 1 per μm at 2.52 eV, and at 2.76 eV all of them do, a spread of 0.24 eV. By axis, it is first reached at 2.59 eV along a, 2.52 eV along b and 2.76 eV along c.", "Up to 9 eV, the mean ε₂, smoothed by 0.1 eV, has peaks of 11 at 4.3 eV, 8.3 at 6.6 eV and 8.4 at 7.6 eV.", "The mean index rises by 0.2406 from 656 to 486 nm, for an Abbe number of 7.3, which doesn't count, since the crystal absorbs at or near those wavelengths.", "Sunlight (AM1.5G) offers 18.8 mA/cm² above the band gap of 1.83 eV, of which a film 500 nm thick on a mirror, with no reflection at its front, absorbs 6.7 by direct transitions. With only the radiative loss of a perfect absorber with that gap, a film's efficiency would be 9.2%. With so indirect a gap a real film also absorbs with a phonon's help, as silicon does, and could be far more efficient."]}, "run_times": {"this_property": ["Our DFT code, HSE06 single point with band energies (12 atoms, 81 k-points, bands at 5 k-points): 6.6 min on 16 vCPUs (Intel Xeon).", "Our DFT code, r²SCAN single point with independent-particle optics (12 atoms, 81 k-points, 152 bands, k·p interpolation between the k-points): 2.7 min on 4 vCPUs (Intel Xeon).", "Our DFT code, r²SCAN single point with independent-particle optics (12 atoms, 81 k-points, 1 k-point for the optics, 41 empty bands): 39 s on 4 vCPUs (Intel Xeon).", "Together these used 2.0 vCPU-hours."]}}